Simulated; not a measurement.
{"formula": "Mg2CrN3", "space_group": "Cmc2_1", "property": "band gap and magnetic moments under pressure", "method": {"name": "r²SCAN, from cells of slightly less and more volume with the shape and atoms relaxed, at 0 K", "program": "dft", "known_error": "In our tests of r²SCAN on nine mostly stiff crystals without moments, the gap's dE/d ln V was on average 1.0 eV from the measured one and its dE/dP 7 meV per GPa, though a soft crystal's error per GPa can be many times that, and those tests say nothing of a magnet's slopes."}, "notes": ["The remaining notes are on the crystal's structure and ground state.", "r²SCAN can choose the wrong magnetic order, or give one to a crystal that really has none."], "caution": "The crystal's structure or ground state is in some doubt; see the notes after the results.", "structure": {"cell": {"a": 9.978, "b": 5.821, "c": 4.83}, "sites": [["Mg", "8b", 0.1625, 0.17, 0], ["Cr", "4a", 0, 0.3279, 0.4841], ["N", "4a", 0, 0.3716, 0.1079], ["N", "8b", 0.1492, 0.1844, 0.555]], "relaxed_in": "r²SCAN", "starting_structure": "a calculated one from the Materials Project"}, "values": {"gap_slope_with_pressure_meV_per_GPa": null, "gap_slope_with_log_volume_eV": null, "least_direct_gap_slope_with_log_volume_eV": null, "log_moment_slope_with_log_volume": null, "hydrostatic_bulk_modulus_GPa": null}, "ground_state": {"method": "r²SCAN", "program": "dft", "energy_above_hull_meV_per_atom": 26, "band_gap_eV": 0.26, "magnetic_order": "ferromagnetic"}, "notes_on_the_results": {"notes": ["Under pressure the stress doesn't follow the strain smoothly, as happens near a transition, so the numbers that follow may be far off, and don't count as results. With 1% less and more volume (steps of 0.01 in ln V), and the shape and atoms relaxed, in the same magnetic order, the pressure changes by +0.47 and −0.87 GPa, which is a bulk modulus of 66.7 GPa. Each 1% of volume changes a by −0.30%, b by −0.45% and c by 1.75%. The r²SCAN gap changes by −25 meV when squeezed and by +17 meV when stretched. Those make no single slope. The squeezed side alone gives a dE/d ln V of 2.45 eV and the stretched side 1.72, and neither counts as a result. The least direct gap changes by −16 meV when squeezed and by +10 meV when stretched. Those make no single slope. The squeezed side alone gives a dE/d ln V of 1.62 eV and the stretched side 0.97, and neither counts as a result. The integral of the spin density's size, which is 0.24 μB per atom, changes by −0.19% when squeezed and by +0.20% when stretched, so d ln m/d ln V is 0.20. The net moment doesn't change.", "The remaining notes are on the crystal's structure and ground state.", "Calculated moments can open a gap as narrow as this crystal's in one that is really a metal, as r²SCAN's do in TaSe₂, though a real gap may also be wider."]}, "run_times": {"this_property": ["r²SCAN relaxation in a fixed cell, 8 runs (12 atoms, 256 k-points, spin-polarised): from 22 s (3 steps) to 40 s (5 steps) on 16 vCPUs (AMD EPYC), summing to 3.9 min.", "r²SCAN single point with band energies, 3 runs (12 atoms, 256 k-points, spin-polarised): from 18 s (bands at 142 k-points) to 23 s (bands at 189 k-points) on 16 vCPUs (AMD EPYC), summing to 60 s.", "Together these used 78 vCPU-minutes."]}}